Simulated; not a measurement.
{"material": "amorphous Ge₃₀As₆Te₆₄", "nominal_atomic_percent": {"As": 6.0, "Ge": 30.0, "Te": 64.0}, "how_its_cells_were_made": "A learned potential (a NEP) cooled 6 melts of about 100 atoms (starting temperature 1200 K) at 0.7 K/ps, under 0.3 GPa, and another, PET-MAD, annealed them. VASP, in r²SCAN+rVV10 without spin, then relaxed each glass's atoms and volume at 0 K. The melts were cooled under a load, which was chosen to bring six trial glasses near their measured densities. So fast a quench leaves more disorder than a real glass has, and the composition may really crystallise or unmix.", "cell": "Number 3 of 6. One cell's values scatter about the glass's.", "atoms_in_the_cell": {"As": 6, "Ge": 30, "Te": 64}, "structure": {"method": "A learned potential's quench, last relaxed in r²SCAN+rVV10 by our DFT code.", "cubic_cell_side_angstrom": 14.954, "positions_angstrom": {"As": [[12.61, 12.36, 13.71], [4.49, 14.91, 12.49], [11.73, 0.92, 6.6], [6.59, 0.51, 9.53], [2.51, 5.79, 14.09], [10.47, 8.68, 8.34]], "Ge": [[11.4, 2.74, 4.92], [3.17, 14.29, 5.87], [9.52, 7.73, 0.85], [2.39, 2.15, 2.63], [0.67, 14.06, 13.82], [6.03, 4.3, 6.09], [1.69, 9.7, 5.17], [0.16, 5.94, 11.44], [6.53, 8.5, 3.5], [0.97, 10.68, 14.39], [3.66, 1.47, 14.23], [10.56, 4.07, 14.9], [7.41, 6.58, 9.31], [9.06, 3.67, 8.52], [6.67, 10.56, 9.92], [3.14, 13.46, 9.45], [5.07, 6.88, 8.75], [1.96, 7.63, 2.54], [13.36, 10.53, 6.91], [3.78, 13.65, 2.25], [4.88, 8.29, 6.7], [2.91, 13.18, 13.13], [6.57, 5.43, 14.15], [10.9, 10.86, 9.46], [12.54, 7.41, 8.83], [8.24, 13.78, 10.3], [12.74, 5.2, 7.75], [8.63, 2.72, 0.66], [10.11, 0.87, 13.01], [8.93, 11.01, 3.98]], "Te": [[3.26, 5.49, 1.66], [12.86, 2.28, 2.67], [2.75, 0.79, 10.66], [1.11, 1.45, 14.82], [8.19, 8.49, 10.88], [3.54, 11.71, 0.27], [13.62, 14.28, 12.18], [14.72, 8.68, 8.13], [3.37, 9.74, 3.17], [14.94, 0.75, 8.95], [9.01, 7.45, 3.35], [12.66, 6.9, 11.36], [9.36, 6.09, 13.71], [0.61, 8.25, 0.4], [1.6, 14.56, 3.51], [1.73, 8.13, 11.3], [0.4, 3.6, 10.22], [4.07, 3.82, 13.11], [7.16, 9.49, 6.05], [12.08, 7.92, 0.4], [4.3, 2.46, 4.69], [5.43, 13.6, 8.1], [10.93, 10.63, 12.07], [9.96, 13.89, 14.68], [6.86, 11.4, 2.22], [5.18, 0.7, 1.28], [13.82, 10.35, 12.42], [7.77, 1.99, 13.27], [8.67, 5.88, 7.09], [0.22, 3.59, 3.58], [7.91, 1.49, 7.43], [7.85, 4.44, 10.71], [4.42, 7.55, 11.21], [11.23, 9.4, 5.93], [2.89, 11.48, 11.16], [6.8, 4.22, 1.59], [0.06, 4.88, 13.87], [12.85, 9.63, 2.53], [14.6, 12.58, 0.83], [12.8, 12.41, 8.65], [1.42, 12.98, 7.52], [8.91, 2.76, 4.3], [12.21, 5.08, 1.7], [7.33, 12.15, 12.09], [4.35, 4.48, 8.21], [12.08, 2.53, 13.46], [9.0, 13.54, 4.86], [5.27, 12.68, 4.24], [11.95, 5.29, 5.3], [0.39, 4.86, 7.77], [8.69, 11.94, 8.46], [14.32, 1.33, 6.35], [3.13, 10.23, 7.29], [5.76, 7.8, 0.5], [2.72, 1.77, 6.85], [7.88, 9.5, 14.79], [11.75, 13.94, 4.8], [9.36, 0.7, 2.11], [4.9, 6.51, 4.75], [0.63, 7.33, 4.81], [10.84, 11.42, 2.1], [11.61, 3.26, 9.08], [10.52, 0.08, 10.57], [14.72, 11.51, 4.89]]}}, "density": {"method": "The volume that VASP's r²SCAN+rVV10 gave after the learned potential's quench.", "known_error": "It was about 4% under the measured density in 32 chalcogenide glasses and films.", "g_per_cm3": 5.36}, "thermal_conductivity": {"method": "Calculated by the harmonic theory of Allen and Feldman, in r²SCAN+rVV10 without spin, by our plane-wave PAW DFT code. That relaxed the cell's atoms again at its volume, to 0.003 eV/Å, and found its force constants by perturbation theory, at 300 eV and Γ. They were interpolated to 4×4×4 wavevectors. The long-ranged forces of the Born charges are left out in this cell, where the filled and empty levels at that k-point, which may be a defect's, lie within 0.5 eV, and the levels there are smeared by 0.05 eV. A mode's diffusivity sums its couplings to the others by the heat flux, and we gave that sum's delta function a Gaussian's standard deviation of 0.29 meV, which is four spacings of the lower half of the modes. The modes have Bose–Einstein statistics, and the structure is frozen at every temperature. Anharmonicity, the long free paths of sound waves, any electrons' heat and a film's interfaces are left out.", "known_error": "It usually reads low, and it failed its check on changes. For about 35 chalcogenide glasses and films at room temperature, it gave a median of about 0.75 of the measured value, and 0.6 to 1.15 for eight in ten. Most bulk selenides read about 0.7, as did Ge₂Sb₂Te₅, the best-measured film, while one laboratory's films and two Te-rich glasses mostly read high. It followed the changes among bulk Ge–Ga–Se glasses, but among like tellurides it did worse than assuming none. Other temperatures are unchecked, and many such glasses soften or crystallise below 600 K.", "at_300_k_w_per_m_k": 0.136, "along_x_y_and_z_at_300_k_w_per_m_k": [0.129, 0.15, 0.131], "by_temperature_w_per_m_k": {"100 K": 0.129, "150 K": 0.133, "200 K": 0.135, "250 K": 0.136, "300 K": 0.136, "400 K": 0.137, "500 K": 0.137, "600 K": 0.137}}, "run_times": ["r²SCAN+rVV10 relaxation, perturbation theory and Allen–Feldman sums in our DFT code (100 atoms): 3,051 s on 16 vCPUs (AMD EPYC)."]}